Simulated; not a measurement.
{"formula": "Sr2Al6O11", "space_group": "Pnnm", "property": "point defect", "of": {"defect": "Si on Al's site", "site": ["Al", "8h", 0.1191, 0.286, 0.2054]}, "method": {"name": "HSE06 supercell at one k-point, with the atoms relaxed from where r²SCAN left them after a search in PBEsol, and corrected for its size, with r²SCAN's changes of energy in a larger supercell of 304 atoms", "program": "VASP 6.6.1, with our DFT code for the band gap and the permittivities, and pydefect 0.10.1 for the correction", "known_error": "Twenty donors' levels were 0.13 eV from measured ones on average, but the eight deeper than 0.1 eV were 0.3 off and the worst 1.2; those tests had no larger supercell and no relaxation in the hybrid."}, "notes": ["Only the nearest neighbours are listed, so longer bonds may be left out. An element's sites are numbered in the order in which the structure lists them.", "The remaining notes are on the crystal's structure and ground state.", "The gap in r²SCAN is typically 20 to 30% too narrow, by our tests."], "caution": "Some of these results are doubtful; see the notes after them.", "structure": {"cell": {"a": 4.883, "b": 21.936, "c": 8.404}, "sites": [["Sr", "4g", 0.0392, 0.1545, 0], ["Sr", "4g", 0.3818, 0.6386, 0], ["Al", "2a", 0, 0, 0], ["Al", "2c", 0, 0.5, 0], ["Al", "4e", 0, 0, 0.3331], ["Al", "8h", 0.0085, 0.4256, 0.321], ["Al", "8h", 0.1191, 0.286, 0.2054], ["O", "4g", 0.062, 0.2966, 0], ["O", "4g", 0.3294, 0.4551, 0], ["O", "4g", 0.3267, 0.0558, 0], ["O", "8h", 0.0033, 0.6537, 0.3187], ["O", "8h", 0.0246, 0.7843, 0.2629], ["O", "8h", 0.1504, 0.9513, 0.163], ["O", "8h", 0.1773, 0.5482, 0.1583]], "relaxed_in": "r²SCAN", "starting_structure": "a measured one from the Crystallography Open Database"}, "values": {"host_band_gap_eV": 5.94, "stable_charges": null, "transition_levels": [{"charges": "+1/-1", "above_valence_band_eV": null, "below_conduction_band_eV": null}]}, "ground_state": {"method": "r²SCAN", "program": "our DFT code", "energy_above_hull_meV_per_atom": 0, "magnetic_order": "none"}, "notes_on_the_results": {"notes": ["Charges from +1 to −1 were calculated, in a supercell of 152 atoms whose images lie 9.7 Å apart. There, at one mean-value k-point, away from Γ, VASP relaxed 43 defect structures with PBEsol, and then, with r²SCAN, the best at each charge that the defect held. A relaxation stops, often at its first step in the second functional, once it is predicted to gain under 4 meV more in the first or 8 meV in the second, and that gain is counted. One that runs out of steps may have up to 50 meV left. The size correction (after Kumagai and Oba) uses a static permittivity of 9.9 to 11.2 by axis. Each of three sites of Al had its own search through the charges. The numbers here are for the site Al5, on which the defect costs least in r²SCAN, to within 0.05 eV, at a charge of 0. Of the five sites that Al has, only three were calculated.", "VASP then relaxed the perfect cell and four of the defect's structures in HSE06, on the same lattice. The perfect cell's atoms moved by up to 0.01 Å, which gained 0.02 eV, and the defect's structures were given the same moves beforehand. The valence-band top is the perfect cell's highest level, moved by r²SCAN's step from its k-point to the true top. The gap of 5.94 eV is HSE06's by our DFT code on r²SCAN's structure, plus the 0.01 eV by which relaxing widened it at the cell's k-point.", "With r²SCAN, VASP also relaxed the states that are stable or nearly so in a larger supercell, of 304 atoms whose images lie 12.9 Å apart, and corrected them likewise. That changed their energies by −0.03 eV at +1, +0.02 eV at 0 and −0.24 eV at −1. HSE06 wasn't run in that cell, and its energies at those charges are given the same changes. A still larger cell might move a level by up to as much again, either way.", "As the Fermi level rises through the gap, the defect's charge seems to go from +1 to −1. (+1/−1) isn't settled: at a charge of 0, the study in r²SCAN, with self-interaction taken out, traps its electron, and the hybrid binds it less than that study does, and by under 0.6 eV if at all, starting from a structure from that study. Whatever that state's energy, the charges +1 and −1 cross 5.41 eV above the valence-band top and 0.53 eV below the conduction-band bottom, so the donor level is at least that deep. The charge of −1 may not be stable at all, since the state at a charge of 0 may lie lower.", "Counting from the valence-band top, the study from r²SCAN's energies, in HSE06's gap of 5.93 eV on r²SCAN's structure, has (+1/0) at 5.32 eV; (0/−1) at 5.50 eV. That study's energy at a charge of 0 isn't plain r²SCAN's, whose self-interaction tends to spread a carrier. The trapped electron's energy is taken from its orbital, as calculated in the same structure without that carrier. Not all of that study's levels are settled.", "At a charge of +1, it has 4 O at 1.61 to 1.64 Å, where Al had 4 O at 1.74 to 1.76 Å. At a charge of −1, it has 3 O at 1.69 to 1.72 Å, where Al had 4 O at 1.74 to 1.76 Å (of which 1 O is now 3.24 Å away), and lies 1.2 Å off the site.", "The defect's own relaxation in HSE06 gained 0.02 eV at +1 and 0.02 eV at −1. With self-interaction taken out, the study in r²SCAN traps an electron 0.62 eV from the conduction-band bottom, at a charge of 0. Methods can differ by half an eV or more on such a carrier, even on one structure.", "At a charge of −1 at least one starting structure didn't settle, or rearranged the whole cell, and is left out.", "The levels on the other sites are only for information, and are from r²SCAN's energies in the first supercell, counted from HSE06's valence-band top. On Al2 it costs 0.33 eV more in mid-gap, and has (+1/0) shallow, about 0.053 eV from the conduction-band bottom by a hydrogen-like model. On Al1 it costs 1.11 eV more in mid-gap, and has (+1/0) shallow, about 0.053 eV from the conduction-band bottom by a hydrogen-like model.", "These further numbers aren't settled. A state at a charge of 0 isn't counted, since a carrier is bound less than in r²SCAN with its self-interaction taken out. If it is counted, then by HSE06's own states, at +1, 0 and −1, (+1/0) lies 0.28 eV inside the conduction band. At a charge of 0 another structure lies 0.14 eV lower, but there a carrier has a wide orbital, which in so small a cell gains too much by exchange with itself.", "HSE06 often makes so wide a gap too narrow, by a few tenths of an eV or, in the widest, by over 2 eV, so levels may lie further from one edge or both than is given, and one just inside the true gap may be missed."]}, "run_times": {"this_property": ["Our DFT code, r²SCAN single point (76 atoms, 12 k-points): 35 s on 4 vCPUs (Intel Xeon 6975P-C).", "Our DFT code, HSE06 single point with band energies (76 atoms, 8 k-points, bands at 4 k-points): 5.3 min on 32 vCPUs (AMD EPYC).", "Our DFT code, r²SCAN single point with band energies (76 atoms, 24 k-points, bands at 4 k-points): 20 s on 16 vCPUs (AMD EPYC).", "Our DFT code, r²SCAN DFPT Γ-point phonons, permittivity and Born charges with their ground state (76 atoms, 12 k-points, further k-points of its own for the field's response): 8.7 min on 16 vCPUs (AMD EPYC).", "pydefect, finite-size charge corrections, 51 runs: 2 to 11 s each on 4 vCPUs, summing to 2.3 min.", "Its runs, timed or not, include those on the perfect crystal, and the semilocal search for the defect's structures."]}}